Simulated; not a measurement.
{"formula": "Na2CrF4", "space_group": "P2_1/c", "property": "infrared spectrum", "method": {"name": "r²SCAN+U (U = 1 eV on Cr), from the harmonic vibrations at Γ and the Born charges, with those charges from Berry phases, and with the electronic permittivity in HSE06", "program": "dft", "known_error": "In our tests of r²SCAN on 200 measured infrared and Raman lines of 41 crystals, half of the frequencies were within 1.6% and nine in ten within 7%, soft ones worst, but no intensity was compared with a measurement; none of those tests was on a magnet."}, "notes": ["In our tests HSE06's electronic permittivity was 5% below the measured one in MnO, and 7 to 25% below PBEsol+U's in four oxides.", "By symmetry, the optical modes are 9Ag + 9Bg, seen in Raman spectra alone; and 11Au + 10Bu, seen in infrared spectra alone.", "Only a few kinds of bond are examined in naming a mode's motion, so it may also stretch others.", "The lines are at their harmonic, transverse frequencies. Stability away from Γ wasn't calculated. Intensities are areas, averaged over directions and for a mole of the formula as it's written. A relative one has the largest as 100, and is null where symmetry forbids the line. Brackets give the direction of the field that is absorbed. Only the main shares of the kinetic energy are given.", "The remaining notes are on the crystal's structure and ground state.", "In our tests on five chlorides and bromides, the gap in r²SCAN with a U was up to 1.5 eV too narrow. We have tested no fluoride, whose gap may be several eV too narrow.", "r²SCAN+U can choose the wrong magnetic order, or give one to a crystal that really has none."], "caution": "The crystal's structure or ground state is in some doubt; see the notes after the results.", "values": {"infrared_active_lines": 21, "strongest_line_cm-1": 448, "its_intensity_km_per_mol": 282, "total_intensity_km_per_mol": 1224, "highest_polar_longitudinal_frequency_cm-1": 554, "lines": [{"frequency_cm-1": 85, "symmetry": "Au (∥ b)", "relative_intensity": 5, "raman_active": false, "kinetic_energy": "F 47%, Cr 42%"}, {"frequency_cm-1": 87, "symmetry": "Ag", "relative_intensity": null, "raman_active": true, "kinetic_energy": "Na 58%, F 42%"}, {"frequency_cm-1": 103, "symmetry": "Au (∥ b)", "relative_intensity": 1, "raman_active": false, "kinetic_energy": "Cr 52%, F 44%"}, {"frequency_cm-1": 105, "symmetry": "Ag", "relative_intensity": null, "raman_active": true, "kinetic_energy": "F 75%, Na 25%"}, {"frequency_cm-1": 119, "symmetry": "Bu (⊥ b)", "relative_intensity": 4, "raman_active": false, "kinetic_energy": "F 53%, Cr 26%, Na 21%"}, {"frequency_cm-1": 127, "symmetry": "Bu (⊥ b)", "relative_intensity": 5, "raman_active": false, "kinetic_energy": "Na 58%, Cr 26%, F 16%"}, {"frequency_cm-1": 146, "symmetry": "Bg", "relative_intensity": null, "raman_active": true, "kinetic_energy": "Na 93%"}, {"frequency_cm-1": 148, "symmetry": "Au (∥ b)", "relative_intensity": 3, "raman_active": false, "kinetic_energy": "Na 96%"}, {"frequency_cm-1": 150, "symmetry": "Bg", "relative_intensity": null, "raman_active": true, "kinetic_energy": "F 88%"}, {"frequency_cm-1": 151, "symmetry": "Bu (⊥ b)", "relative_intensity": 15, "raman_active": false, "kinetic_energy": "Na 55%, Cr 24%, F 20%"}, {"frequency_cm-1": 160, "symmetry": "Ag", "relative_intensity": null, "raman_active": true, "kinetic_energy": "Na 63%, F 37%"}, {"frequency_cm-1": 173, "symmetry": "Bg", "relative_intensity": null, "raman_active": true, "kinetic_energy": "F 96%"}, {"frequency_cm-1": 175, "symmetry": "Au (∥ b)", "relative_intensity": 18, "raman_active": false, "kinetic_energy": "Na 38%, F 36%, Cr 26%"}, {"frequency_cm-1": 182, "symmetry": "Ag", "relative_intensity": null, "raman_active": true, "kinetic_energy": "F 58%, Na 42%"}, {"frequency_cm-1": 188, "symmetry": "Bu (⊥ b)", "relative_intensity": 0, "raman_active": false, "kinetic_energy": "F 79%, Cr 16%"}, {"frequency_cm-1": 188, "symmetry": "Ag", "relative_intensity": null, "raman_active": true, "kinetic_energy": "F 72%, Na 28%"}, {"frequency_cm-1": 195, "symmetry": "Bg", "relative_intensity": null, "raman_active": true, "kinetic_energy": "F 85%, Na 15%"}, {"frequency_cm-1": 201, "symmetry": "Au (∥ b)", "relative_intensity": 23, "raman_active": false, "kinetic_energy": "F 69%, Na 25%"}, {"frequency_cm-1": 209, "symmetry": "Ag", "relative_intensity": null, "raman_active": true, "kinetic_energy": "Na 54%, F 46%"}, {"frequency_cm-1": 210, "symmetry": "Bu (⊥ b)", "relative_intensity": 58, "raman_active": false, "kinetic_energy": "F 48%, Na 41%"}, {"frequency_cm-1": 215, "symmetry": "Bg", "relative_intensity": null, "raman_active": true, "kinetic_energy": "Na 60%, F 40%"}, {"frequency_cm-1": 215, "symmetry": "Au (∥ b)", "relative_intensity": 3, "raman_active": false, "kinetic_energy": "F 71%, Cr 24%"}, {"frequency_cm-1": 221, "symmetry": "Bu (⊥ b)", "relative_intensity": 43, "raman_active": false, "kinetic_energy": "Cr 43%, F 36%, Na 21%"}, {"frequency_cm-1": 248, "symmetry": "Au (∥ b)", "relative_intensity": 11, "raman_active": false, "kinetic_energy": "F 52%, Na 25%, Cr 23%"}, {"frequency_cm-1": 263, "symmetry": "Bg", "relative_intensity": null, "raman_active": true, "kinetic_energy": "Na 100%"}, {"frequency_cm-1": 265, "symmetry": "Bu (⊥ b)", "relative_intensity": 12, "raman_active": false, "kinetic_energy": "F 74%, Na 19%"}, {"frequency_cm-1": 278, "symmetry": "Au (∥ b)", "relative_intensity": 0, "raman_active": false, "kinetic_energy": "Na 51%, F 44%"}, {"frequency_cm-1": 290, "symmetry": "Ag", "relative_intensity": null, "raman_active": true, "kinetic_energy": "F 71%, Na 29%"}, {"frequency_cm-1": 291, "symmetry": "Bu (⊥ b)", "relative_intensity": 40, "raman_active": false, "kinetic_energy": "F 73%, Na 25%"}, {"frequency_cm-1": 302, "symmetry": "Bg", "relative_intensity": null, "raman_active": true, "kinetic_energy": "F 91%"}, {"frequency_cm-1": 304, "symmetry": "Au (∥ b)", "relative_intensity": 3, "raman_active": false, "kinetic_energy": "F 77%, Na 16%"}, {"frequency_cm-1": 363, "symmetry": "Ag", "relative_intensity": null, "raman_active": true, "kinetic_energy": "F 99%", "motion": "stretches Cr–F"}, {"frequency_cm-1": 394, "symmetry": "Bg", "relative_intensity": null, "raman_active": true, "kinetic_energy": "F 99%", "motion": "stretches Cr–F"}, {"frequency_cm-1": 443, "symmetry": "Ag", "relative_intensity": null, "raman_active": true, "kinetic_energy": "F 100%", "motion": "stretches Cr–F"}, {"frequency_cm-1": 444, "symmetry": "Au (∥ b)", "relative_intensity": 36, "raman_active": false, "kinetic_energy": "F 57%, Cr 43%", "motion": "stretches Cr–F"}, {"frequency_cm-1": 448, "symmetry": "Bu (⊥ b)", "relative_intensity": 100, "raman_active": false, "kinetic_energy": "F 56%, Cr 43%", "motion": "stretches Cr–F"}, {"frequency_cm-1": 464, "symmetry": "Bg", "relative_intensity": null, "raman_active": true, "kinetic_energy": "F 94%", "motion": "stretches Cr–F"}, {"frequency_cm-1": 484, "symmetry": "Au (∥ b)", "relative_intensity": 48, "raman_active": false, "kinetic_energy": "F 57%, Cr 41%", "motion": "stretches Cr–F"}, {"frequency_cm-1": 522, "symmetry": "Bu (⊥ b)", "relative_intensity": 5, "raman_active": false, "kinetic_energy": "F 57%, Cr 42%", "motion": "stretches Cr–F"}]}, "structure": {"cell": {"a": 3.357, "b": 9.36, "c": 5.641, "beta": 92.77}, "sites": [["Na", "4e", 0.4874, 0.1822, 0.5783], ["Cr", "2a", 0, 0, 0], ["F", "4e", 0.0072, 0.6958, 0.6321], ["F", "4e", 0.4307, 0.0486, 0.2416]], "relaxed_in": "r²SCAN+U (U = 1 eV on Cr)", "starting_structure": "a measured one from the Crystallography Open Database"}, "ground_state": {"method": "r²SCAN+U", "program": "dft", "energy_above_hull_meV_per_atom": 68, "magnetic_order": "ferromagnetic", "kind_of_order_is_decided_in_this_method": false}, "notes_on_the_results": {"notes": ["The Born charges, as means over directions and each element's atoms, are 1.07 for Na, 1.98 for Cr and −1.03 for F. A line's dipole needn't follow from the mean Born charges, since their principal values run from 1.54 to 2.31 for Cr and from −1.40 to −0.74 for F.", "The remaining notes are on the crystal's structure and ground state.", "The lowest calculated mixture of competing phases rests on the fitted energy of Cr, with which that metal's compounds are usually off by 0.1 eV for each of its atoms, and seldom by over 0.3. Alloys and other metal-rich compounds of Cr are left out in r²SCAN+U, and one of them might lower the mixture.", "The magnetic order is undecided, since the lowest states are too close to rank with confidence."]}, "run_times": {"this_property": ["r²SCAN+U finite-difference Γ-point phonons with their ground state (14 atoms, 105 k-points, spin-polarised): 2.5 min on 16 vCPUs (AMD EPYC).", "r²SCAN+U single point with Berry-phase polarisation, 22 runs (14 atoms, 135 k-points, spin-polarised): 11 to 24 s each on 16 vCPUs (AMD EPYC), summing to 6.8 min.", "HSE06 single point (14 atoms, 24 k-points, spin-polarised): 93 s on 16 vCPUs (AMD EPYC).", "HSE06 DFPT permittivity and Born charges with their ground state (14 atoms, 24 k-points, further k-points of its own for the field's response, spin-polarised): 3.8 min on 16 vCPUs (AMD EPYC).", "Together these used 3.9 vCPU-hours."]}}